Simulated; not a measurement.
{"formula": "ZnInGaO4", "space_group": "R3m", "property": "a dopant's or impurity's charge states, levels and formation energy", "of": {"defect": "interstitial H"}, "series": ["Guests between the atoms in ZnInGaO4 (R3m)", "H between the atoms in different crystals"], "results": {"r²SCAN": {"method": {"name": "r²SCAN supercell at one k-point, searched from several starting structures in PBEsol, corrected for its size, and set against HSE06's band edges, with the energies of the states that are stable or nearly so from a larger supercell of 175 atoms", "program": "VASP 6.6.1 for the supercells and the alignment of the band edges, and our DFT code for the host's permittivities, gap in HSE06 and competing phases, with our own scripts for the search, the relaxations and the size correction", "known_error": "As it's run here, 10 levels of interstitial hydrogen were 0.07 eV from measured ones on average, or 25% of their mean depth, and mostly too deep. The tests of the method as it's run here weren't blind: the calculation, and our rules for which values count, were refined after results on those cases had been seen, though nothing was fitted to them. With earlier builds and no larger supercell, a blind test passed our mark on hydrogen in eight semiconductors, whose depths were 0.07 eV from measured ones on average (17% of the mean depth). In wide gaps hydrogen came out deep where a shallow state is also seen. Formation energies were checked only for 8 interstitial 3d metals in Si, and were 0.43 eV (16%) from measured ones on average, and mostly too low.", "formation_energies": "They are VASP's, all lowered by 0.09 eV, which is our DFT code's difference from it on single points at a charge of +1, each with its own elements. That is because VASP's PAW files here are lighter."}, "values": {"host_band_gap_in_HSE06_eV": 3.03, "stable_charges": [1, 0], "transition_levels": [{"charges": "+1/0", "rests_on": "a hydrogen-like model with r²SCAN's band mass", "above_valence_band_eV": 3.0, "below_conduction_band_eV": 0.03, "kind": "shallow donor"}], "formation_energy_with_fermi_level_at_valence_band_top_eV": {"+1": -1.62, "0": 1.38}, "formation_energy_with_fermi_level_in_mid_gap_eV": -0.11, "growth_for_these_energies": {"favours_the_defect": "most", "chemical_potentials_from_elements_at_0_K_eV": {"H": -0.71}, "in_equilibrium_with": ["H₂ gas at 1000 K and 1 bar"]}}, "bader_charges": {"method": "Bader's partition of r²SCAN's density in our DFT code, on VASP's structures and spins, in units of e. They are usually much smaller than formal charges.", "by_the_cell's_charge": {"+1": {"guest": 0.57, "nearest_neighbours": [{"element": "O", "count": 1, "mean_charge": -1.26, "in_the_perfect_crystal": -1.31}]}}}, "second_code": {"method": "Our DFT code repeated the stable states in r²SCAN as single points on VASP's structures and spins, with its own PAW files and its own energies of the elements. It then searched each for a lower electronic state, with the spin free and the atoms held. The structures, the band edges, any change in a larger supercell and any hydrogen-like estimate are taken from the first calculation, so those aren't checked.", "formation_energy_from_the_elements_in_mid_gap": {"VASP_eV": -0.72, "dft_eV": -0.82, "difference_as_percent": -12.8}, "search_by_charge": {"+1": "It found no state more than 0.05 eV lower."}}}, "HSE06": {"method": {"name": "HSE06 supercell at one k-point, with the atoms relaxed from where r²SCAN left them after a search in PBEsol, and corrected for its size, with r²SCAN's changes of energy in a larger supercell of 175 atoms", "program": "Our DFT code, after the semilocal runs in VASP 6.6.1, with our own scripts for the search, the relaxations and the size correction", "known_error": "As it's run here, 10 levels of interstitial hydrogen were 0.06 eV from measured ones on average, or 23% of their mean depth. The tests of the method as it's run here weren't blind: the calculation, and our rules for which values count, were refined after results on those cases had been seen, though nothing was fitted to them. With an earlier build of VASP, no larger supercell and the atoms held, a blind test passed our mark on hydrogen in eight semiconductors, whose depths were 0.09 eV from measured ones on average (20% of the mean depth). In wide gaps hydrogen came out deep where a shallow state is also seen."}, "values": {"host_band_gap_eV": 3.06, "stable_charges": [1, 0], "transition_levels": [{"charges": "+1/0", "rests_on": "a hydrogen-like model with r²SCAN's band mass", "above_valence_band_eV": 3.03, "below_conduction_band_eV": 0.03, "kind": "shallow donor"}]}}, "DD-RSH-CAM": {"method": {"name": "DD-RSH-CAM supercell at one k-point, with the atoms relaxed from where r²SCAN left them after a search in PBEsol, and corrected for its size, with r²SCAN's changes of energy in a larger supercell of 175 atoms", "program": "Our DFT code, after the semilocal runs in VASP 6.6.1, with our own scripts for the search, the relaxations and the size correction", "known_error": "As it's run here, 10 levels of interstitial hydrogen were 0.18 eV from measured ones on average, or 67% of their mean depth, and mostly too deep. We count that as a miss. The tests of the method as it's run here weren't blind: the calculation, and our rules for which values count, were refined after results on those cases had been seen, though nothing was fitted to them. With an earlier build of VASP, no larger supercell and the atoms held, a blind test passed our mark on hydrogen in eight semiconductors, whose depths were 0.13 eV from measured ones on average (29% of the mean depth). In wide gaps hydrogen came out deep where a shallow state is also seen."}, "values": {"host_band_gap_eV": 4.49, "stable_charges": [1, 0], "transition_levels": [{"charges": "+1/0", "rests_on": "a hydrogen-like model with r²SCAN's band mass", "above_valence_band_eV": 4.46, "below_conduction_band_eV": 0.03, "kind": "shallow donor"}]}}}, "agreement": "The functionals r²SCAN, HSE06 and DD-RSH-CAM agree that this defect can turn positive (a donor level), and that it is stable at a charge of +1 and 0. A level counts here however deep it is, and needn't dope the crystal. The one level that can be compared is (+1/0): r²SCAN, HSE06 and DD-RSH-CAM make it shallow by the same hydrogen-like model, and differ by under 1% of the gap. These results aren't independent: the hybrids start from r²SCAN's structures and spins, or from each other's, and try no other charge, and r²SCAN takes HSE06's band edges.", "formation_energy_from_the_elements_in_mid_gap": {"about": "The guest comes from its element at 0 K, and any atom that it replaces returns to its own, so no compound limits their chemical potentials. The Fermi level is in the middle of HSE06's gap, and each method has its own lowest charge there. The elements have r²SCAN's structures and magnetic orders in each method, but for weak moments and moves worth under 0.05 eV, and any change that r²SCAN found in a larger supercell is added in each. Unless it's noted otherwise, the r²SCAN and rev-vdW-DF2 values are VASP's, shifted by our DFT code's difference from it on single points in r²SCAN. The HSE06 value comes from the same code and supercells as its levels, with no dispersion forces. The rev-vdW-DF2 value comes from single points in VASP on r²SCAN's structures and spins, at each charge within 0.5 eV of the lowest in r²SCAN. HSE06's and rev-vdW-DF2's formation energies haven't been checked against measurements.", "r²SCAN": {"program": "VASP, shifted towards our DFT code", "charge": 1, "energy_eV": -0.82}, "HSE06": {"program": "our DFT code", "charge": 1, "energy_eV": -0.89, "by_charge_with_fermi_level_at_valence_band_top_eV": {"+1": -2.42}}, "rev-vdW-DF2": {"program": "VASP, shifted towards our DFT code", "charge": 1, "energy_eV": -0.73}, "agreement": {"on_the_sign": "they agree", "spread_eV": 0.16, "spread_as_percent_of_the_mean_size": 20}}, "explaining_quantities": {"about": "These are for the first supercell, and the charges that came out stable, except those whose energy is only an estimate. Each functional relaxes from the last one's structure, and stops once it's predicted to gain under 8 meV more (16 in r²SCAN, after its first step), so distances may be a few hundredths of an Å off its own minimum, or still the last one's. One k-point can split bonds that should be equal, by as much as 6% for a soft centre in a narrow gap, and so a splitting of that size doesn't show a real distortion. A guest's move off its site may be false too. Orbitals are Kohn–Sham ones at the supercell's one k-point, which misses the band edges, and count from that functional's own valence-band top with no correction for the cell's charge, so they aren't transition levels. The nearest atoms needn't all be bonded.", "host_band_edges_on_r²SCAN's_structure_with_the_mean_potentials_aligned": {"r²SCAN": {"valence_band_top_eV": 0.0, "conduction_band_bottom_eV": 1.76}, "HSE06": {"valence_band_top_eV": -0.96, "conduction_band_bottom_eV": 2.07}}, "host_static_permittivity_in_r²SCAN_principal_values": [9.4, 9.4, 13.0], "r²SCAN": {"moments_and_shares": "within VASP's atomic spheres", "by_charge": {"+1": {"nearest_atoms_Å": {"O": [0.98, 2.13], "Zn": [2.17, 2.23]}, "largest_move_of_a_host_atom_Å": 0.4, "the_cell's_moment_μB": 0, "highest_filled_orbital": {"eV": -0.2, "percent_on_the_guest": 0}, "lowest_empty_orbital": {"eV": 2.66, "percent_on_the_guest": 0}}}}, "HSE06": {"moments_and_shares": "Hirshfeld's and Voronoi's, in our DFT code", "by_charge": {"+1": {"nearest_atoms_Å": {"O": [0.96, 2.15], "Zn": [2.17, 2.22]}, "largest_move_of_a_host_atom_Å": 0.43, "the_cell's_moment_μB": 0, "highest_filled_orbital": {"eV": -0.21, "percent_on_the_guest": 0}, "lowest_empty_orbital": {"eV": 3.98, "percent_on_the_guest": 1}}}}, "DD-RSH-CAM": {"moments_and_shares": "Hirshfeld's and Voronoi's, in our DFT code", "by_charge": {"+1": {"nearest_atoms_Å": {"O": [0.95, 2.17], "Zn": [2.17, 2.21]}, "largest_move_of_a_host_atom_Å": 0.44, "the_cell's_moment_μB": 0, "highest_filled_orbital": {"eV": -0.13, "percent_on_the_guest": 0}, "lowest_empty_orbital": {"eV": 5.46, "percent_on_the_guest": 1}}}}}, "structure": {"host": {"relaxed_in": "r²SCAN", "relaxed_by": "our DFT code", "cell": {"a": 3.311, "c": 25.765}, "sites": [["Zn", "3a", 0, 0, 0], ["In", "3a", 0, 0, 0.2157], ["Ga", "3a", 0, 0, 0.4317], ["O", "3a", 0, 0, 0.0977], ["O", "3a", 0, 0, 0.3553], ["O", "3a", 0, 0, 0.5074], ["O", "3a", 0, 0, 0.9235]], "starting_structure": "a calculated one from the Materials Project"}, "defect_in_r²SCAN": {"supercell_vectors_Å": [[-4.966, -8.601, 0.0], [4.966, -8.601, 0.0], [-1.655, -4.779, 8.588]], "the_16_nearest_atoms_from_the_guest_by_charge_Å": {"+1": [["O", -0.02, 0.07, 0.97], ["O", 0.01, -1.79, -1.15], ["Zn", 0.01, -2.0, 0.84], ["Zn", 1.77, 1.08, 0.83], ["O", 1.63, 0.99, -1.16], ["Zn", -1.78, 1.1, 0.78], ["O", -1.64, 1.02, -1.21], ["In", 0.0, 0.08, -2.4], ["O", -1.68, -2.83, 1.38], ["O", 1.68, -2.83, 1.39], ["Ga", 0.0, 0.07, 3.59], ["O", -3.34, 0.09, 1.38], ["O", 3.34, 0.06, 1.39], ["O", 0.01, -1.76, 3.2], ["O", 1.66, 2.96, 1.38], ["O", -1.68, 2.96, 1.38]]}}}, "notes": {"on all the methods": ["Charges from +1 to −1 were calculated, in a supercell of 63 atoms whose images lie 9.9 Å apart. There, at one mean-value k-point, away from Γ, VASP relaxed 50 defect structures with PBEsol, and then, with r²SCAN, the best at each charge that the defect held. A relaxation stops, often at its first step in the second functional, once it is predicted to gain under 4 meV more in the first or 8 meV in the second (16 after its first step), and that gain is counted. One that runs out of steps may have up to 50 meV left. The size correction (after Kumagai and Oba) uses a static permittivity of 9.4 to 13.0 by axis. Of the structures in PBEsol, 24 began from random places, at a charge of +1. An earlier best structure at each such charge was also relaxed further in PBEsol, towards a tolerance of 0.2 meV. Where PBEsol left other forms near the best there, the lowest few were relaxed in r²SCAN too. Last, two in PBEsol began from the best structure of a nearby charge. That stage found no clearly lower state that is counted.", "Only its likeliest places and some random ones were calculated, so a lower one may have been missed.", "Only the nearest neighbours are listed, so longer bonds may be left out.", "Every value leaves out spin–orbit coupling, which in r²SCAN narrows the host's gap by 0.02 eV (1%).", "The host was relaxed with its symmetry kept. On a coarser k-mesh that both codes took, VASP's gap with the supercell's PAW files differs from our DFT code's in HSE06 by −0.051 eV (−1.7%), and in DD-RSH-CAM by −0.065 eV (−1.5%). The conduction-band bottom is set by our DFT code's gap, so depths below it from VASP's cells would change by as much against VASP's own.", "DD-RSH-CAM's share of exact exchange comes from the electronic permittivity in r²SCAN, and wasn't made self-consistent. Fitted to the screening in the random-phase approximation on r²SCAN's bands, its inverse range is 1.45 Å⁻¹.", "The search can still miss a lower structure. In 91 settled defects of a random sample, twelve further random starting structures at each charge that they held lowered the least energy at some Fermi level by over 0.1 eV in 11, in r²SCAN's first supercell. The median of those falls was 0.4 eV (17% of the gap), and the largest 1.9 eV. Counting unstable charges too, 27 of 424 states fell by over 0.1 eV. This record's search had one more round than was tested there, and how often that still misses a structure wasn't measured.", "To scale any error here, 0.1 eV is 3.3% of this crystal's gap in HSE06. The tests and other runs of ours that the methods' notes cite mostly used earlier builds of the programs."], "on r²SCAN": ["Aligned by the mean electrostatic potential, HSE06's valence-band top lies 0.96 eV below r²SCAN's, and its conduction-band bottom 0.32 eV above r²SCAN's, whose gap is 1.76 eV with the supercell's settings. Unless it is said below, a deep level stays put while those edges move, so its depth changes by that edge's shift.", "With r²SCAN, VASP also relaxed the states that are stable or nearly so in a larger supercell, of 175 atoms whose images lie 12.8 Å apart, and corrected them likewise. That changed their energies by +0.01 eV at +1. The results include those changes, while the structures are the first cell's. Any other charge takes the change of the nearest one that was repeated. Counting from the valence-band top, the first cell alone gave (+1/0) shallow, about 0.029 eV from the conduction-band bottom by a hydrogen-like model.", "The level (+1/0) is shallow: no deeper state of its electron was found by a search that began in PBEsol, and a hydrogen-like model with a calculated band mass of 0.23 free-electron masses binds it by roughly 0.029 eV.", "At a charge of +1, it has 1 O at 0.98 Å.", "With the Fermi level at the valence-band top, the formation energy is 5.62 eV at a charge of −1. By these runs that charge is never stable, and in a larger cell the defect may not keep it.", "H₂ is taken as no richer than at 1000 K and 1 bar, and all else is at 0 K. With the Fermi level less than 1.62 eV above the valence-band top its energy is below zero, so it would form until it had pushed the Fermi level back.", "HSE06 often makes so wide a gap too narrow, by a few tenths of an eV or, in the widest, by over 2 eV, so levels may lie further from one edge or both than is given, and one just inside the true gap may be missed. The edges' error also passes into the formation energies of charged states, and of those with a shallow or localised carrier.", "The chemical potentials rest on energies at 0 K in r²SCAN, by our DFT code, of the elements, the host and any competing phases, each relaxed within its symmetry and searched for lower magnetic states in small cells. Those phases were picked from lists of known and predicted crystals by earlier calculations and learned potentials' estimates, so one may have been missed. Unmeasured cells that seem to be only the host with a little of the guest weren't counted."], "on HSE06": ["Our DFT code then relaxed the perfect cell and four of the defect's structures in HSE06, on the same lattice. The perfect cell's atoms moved by up to 0.01 Å, which gained 0.02 eV, and the defect's structures were given the same moves beforehand. The valence-band top and the gap of 3.06 eV are HSE06's by our DFT code for the crystal's own cell, whose atoms were relaxed likewise, but on a k-mesh and with its symmetry kept. That widened the gap by 0.03 eV.", "At each structure's end our DFT code searched for a lower electronic state, with the net spin free. The atoms were held in that search, so it can miss a state that is lower only once they have moved. For the states that count it found none more than 0.03 eV lower.", "With r²SCAN, VASP also relaxed the states that are stable or nearly so in a larger supercell, of 175 atoms whose images lie 12.8 Å apart, and corrected them likewise. That changed their energies by +0.01 eV at +1. HSE06 wasn't run in that cell, and its energies at those charges are given the same changes. Any other charge takes the change of the nearest one that was repeated.", "As the Fermi level rises through the gap, the defect's charge goes from +1 to 0. (+1/0) is shallow: no deeper state of its electron was found, and a hydrogen-like model with a calculated band mass of 0.23 free-electron masses binds it by roughly 0.029 eV. No negative state was found to be stable in the gap.", "Counting from the valence-band top, the study from r²SCAN's energies, in HSE06's gap of 3.03 eV on r²SCAN's structure, has (+1/0) shallow, about 0.029 eV from the conduction-band bottom by a hydrogen-like model.", "At a charge of +1, it has 1 O at 0.96 Å.", "The defect's own relaxation in HSE06 gained 0.03 eV at +1, 0.01 eV at 0 and 0.03 eV at −1.", "From H₂ gas at 1000 K and 1 bar, whatever else that would form, H⁺ costs −1.71 eV with the Fermi level at the valence-band top.", "These further numbers aren't settled. Another state at a charge of 0 isn't counted, since some of the charge is in a band. If it is counted, then by HSE06's own states, at +1, 0 and −1, (+1/0) lies 0.60 eV inside the conduction band. The energy of so spread an electron depends on the cell. At its one k-point, the perfect crystal's lowest empty level lies 0.99 eV above the conduction-band bottom, and the electron gains up to 0.18 eV by exchange with itself.", "A shallow level's depth isn't the hybrid's own, since the model takes the mass and permittivity that the study in r²SCAN used. HSE06 often makes so wide a gap too narrow, by a few tenths of an eV or, in the widest, by over 2 eV, so levels may lie further from one edge or both than is given, and one just inside the true gap may be missed."], "on DD-RSH-CAM": ["Our DFT code then relaxed the perfect cell and four of the defect's structures in DD-RSH-CAM, on the same lattice. The perfect cell's atoms moved by up to 0.02 Å, which gained 0.06 eV, and the defect's structures were given the same moves beforehand. The valence-band top and the gap of 4.49 eV are DD-RSH-CAM's by our DFT code for the crystal's own cell, whose atoms were relaxed likewise, but on a k-mesh and with its symmetry kept. That widened the gap by 0.06 eV. DD-RSH-CAM's share of exact exchange falls from 100% at short range to 24% at long range, which is the inverse of the crystal's electronic permittivity, and is half way between at 0.3 Å.", "At each structure's end our DFT code searched for a lower electronic state, with the net spin free. The atoms were held in that search, so it can miss a state that is lower only once they have moved. For the states that count it found none more than 0.03 eV lower.", "With r²SCAN, VASP also relaxed the states that are stable or nearly so in a larger supercell, of 175 atoms whose images lie 12.8 Å apart, and corrected them likewise. That changed their energies by +0.01 eV at +1. DD-RSH-CAM wasn't run in that cell, and its energies at those charges are given the same changes. Any other charge takes the change of the nearest one that was repeated.", "As the Fermi level rises through the gap, the defect's charge goes from +1 to 0. (+1/0) is shallow: no deeper state of its electron was found, and a hydrogen-like model with a calculated band mass of 0.23 free-electron masses binds it by roughly 0.029 eV. No negative state was found to be stable in the gap (though the crossing (+1/−1) lies only 0.48 eV inside the conduction band).", "Counting from the valence-band top, the study from r²SCAN's energies, in HSE06's gap of 3.0 eV, has (+1/0) shallow, about 0.029 eV from the conduction-band bottom by a hydrogen-like model.", "At a charge of +1, it has 1 O at 0.95 Å.", "The defect's own relaxation in DD-RSH-CAM gained 0.06 eV at +1, 0.01 eV at 0 and 0.03 eV at −1.", "From H₂ gas at 1000 K and 1 bar, whatever else that would form, H⁺ costs −2.99 eV with the Fermi level at the valence-band top.", "These further numbers aren't settled. Another state at a charge of 0 isn't counted, since some of the charge is in a band. If it is counted, then by DD-RSH-CAM's own states, at +1, 0 and −1, (+1/0) lies 0.32 eV inside the conduction band. The energy of so spread an electron depends on the cell. At its one k-point, the perfect crystal's lowest empty level lies 1.03 eV above the conduction-band bottom, and the electron gains up to 0.48 eV by exchange with itself.", "A shallow level's depth isn't the hybrid's own, since the model takes the mass and permittivity that the study in r²SCAN used. In our tests on oxides of Zn, Cd or main-group metals, DD-RSH-CAM's gap was usually wider than the measured one, in nine of them by 0.7 eV on average. So this gap may be too wide, and levels may lie nearer one edge or both than is given."]}, "run_times": ["HSE06 single point, with a search for lower states, in our DFT code (63 atoms): 18 s on one H100.", "HSE06 relaxation, with a search for lower states, in our DFT code, 2 runs (63 to 64 atoms): 13 to 20 s each on one H100.", "HSE06 band edges of the host in our DFT code (7 atoms): 11 s on 16 vCPUs (AMD EPYC).", "HSE06 relaxation of the host's own cell in our DFT code (7 atoms): 36 s on 8 vCPUs (AMD EPYC).", "HSE06 band edges of the host in our DFT code (7 atoms): 19 s on 8 vCPUs (AMD EPYC).", "HSE06 relaxation, with a search for lower states, in our DFT code, 3 runs (64 atoms): 18 to 22 s each on one H200.", "DD-RSH-CAM single point, with a search for lower states, in our DFT code (63 atoms): 24 s on one H100.", "DD-RSH-CAM relaxation, with a search for lower states, in our DFT code, 3 runs (63 to 64 atoms): 16 to 23 s each on one H200.", "DD-RSH-CAM band edges of the host in our DFT code (7 atoms): 19 s on 16 vCPUs (AMD EPYC).", "DD-RSH-CAM relaxation of the host's own cell in our DFT code (7 atoms): 60 s on 8 vCPUs (AMD EPYC).", "DD-RSH-CAM band edges of the host in our DFT code (7 atoms): 63 s on 8 vCPUs (Intel Xeon).", "DD-RSH-CAM relaxation, with a search for lower states, in our DFT code, 2 runs (64 atoms): 25 to 26 s each on one H100.", "HSE06 single point of a reference in our DFT code (2 atoms): 5 s on 8 vCPUs (AMD EPYC).", "DD-RSH-CAM single point of a reference in our DFT code (2 atoms): 9 s on 8 vCPUs (AMD EPYC).", "r²SCAN single point, with a search for lower states, in our DFT code, 2 runs (63 to 64 atoms): 23 to 24 s each on 8 vCPUs (AMD EPYC).", "r²SCAN single point of a reference in our DFT code (2 atoms): 4 s on 8 vCPUs (AMD EPYC)."]}